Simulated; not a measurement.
{"formula": "ErAgSe2", "space_group": "P2_12_12_1", "property": "elastic stiffness", "method": {"name": "r²SCAN, from the stresses under strains of about 1% with the atoms relaxed, at 0 K", "program": "our DFT code", "known_error": "In our tests of r²SCAN on semiconductors and insulators without moments, the bulk modulus was typically 6% from the measured one (167 crystals), and the shear modulus 4%, mostly too high (57)."}, "notes": ["The constants are the independent ones, in Voigt's notation, with x along a and y in the plane of a and b.", "The first three moduli are a polycrystal's, as Hill's means of Reuss's and Voigt's bounds, and they give the sound speeds and the Debye temperature. The hydrostatic bulk modulus is a single crystal's, in the limit of zero pressure. The minimum conductivity is Cahill's estimate of what vibrations alone would carry in the same solid fully disordered, at high temperature, and isn't the crystal's.", "An elastically stable crystal can still have unstable vibrations.", "With 4f held in the core, any softening from those electrons' order or their response to a strain is left out. In our tests on 19 such crystals of trivalent lanthanides, eight of them elements, the bulk modulus was typically 4% from the measured one.", "The remaining notes are on the crystal's structure and ground state.", "A real form can lie above another if it is made at high pressure or temperature. DFT can also misrank two forms, as r²SCAN puts rutile above anatase, and hcp Co above bcc.", "Er is calculated as trivalent, with its 4f electrons held in the core, so their moment and levels are left out. Its PAW file is pslibrary's, regenerated with an added f projector that was set by agreement with VASP.", "r²SCAN puts Cu's and Ag's filled d levels too high, so such a compound's gap is typically 0.6 to 1.1 eV too narrow, and can close."], "values": {"bulk_modulus_GPa": 59.3, "shear_modulus_GPa": 25.2, "young_modulus_GPa": 66.3, "poisson_ratio": 0.31, "elastically_stable": true, "elastic_constants_GPa": {"C11": 83.1, "C12": 39.4, "C13": 45.5, "C22": 84.7, "C23": 49.6, "C33": 102, "C44": 29.5, "C55": 29.4, "C66": 23.4}, "density_g_per_cm3": 7.39, "hydrostatic_bulk_modulus_GPa": 58.7, "bulk_modulus_bounds_GPa": [58.7, 59.9], "shear_modulus_bounds_GPa": [25.0, 25.5], "universal_anisotropy_index": 0.12, "bulk_over_shear_modulus": 2.35, "young_moduli_along_x_y_z_GPa": [57.9, 55.8, 65.1], "linear_compressibilities_along_x_y_z_per_TPa": [7.04, 6.47, 3.52], "longitudinal_sound_speed_km_per_s": 3.55, "transverse_sound_speed_km_per_s": 1.85, "mean_sound_speed_km_per_s": 2.07, "debye_temperature_K": 212, "minimum_lattice_thermal_conductivity_W_per_m_K": 0.48}, "measured": ["Measured: density 7.25 g/cm³ (orthorhombic, AgErSe2 type, direct density measurement).", "Measured: density 7.32 g/cm³ (directly measured, not X-ray density).", "Measured: density 7.32 g/cm³ (orthorhombic, AgErSe2 type, X-ray density)."], "structure": {"cell": {"a": 4.189, "b": 6.805, "c": 13.664}, "sites": [["Ag", "4a", -0.0088, 0.2073, 0.1248], ["Er", "4a", 0.227, 0.2081, 0.3718], ["Se", "4a", 0.2323, 0.4868, 0.5269], ["Se", "4a", 0.227, 0.087, 0.726]], "relaxed_in": "r²SCAN", "starting_structure": "a measured one from the Crystallography Open Database"}, "ground_state": {"method": "r²SCAN", "program": "our DFT code", "energy_above_hull_meV_per_atom": 6, "magnetic_order_without_4f_moments": "none"}, "notes_on_the_results": {"notes": ["The remaining notes are on the crystal's structure and ground state.", "The crystal lies 6 meV per atom above another structure of this formula, one built by analogy with a form of ErAgTe₂, in space group P-42_1m."]}, "run_times": {"this_property": ["Our DFT code, r²SCAN relaxation in a fixed cell for the elastic constants, 7 runs (16 atoms, 60 k-points): from 20 s (2 steps) to 1.8 min (4 steps) on 16 vCPUs, summing to 5.9 min."]}}